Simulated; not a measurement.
{"material": "amorphous Zn₄₉Ga₃₂Sn₁₉ oxide", "family": "amorphous oxide semiconductors", "design": {"base": "Zn", "second": "Ga", "second_percent": 32, "third": "Sn", "third_percent": 19, "fourth": null, "fourth_percent": 0}, "nominal_atomic_percent": {"Ga": 13.62, "O": 57.45, "Sn": 8.09, "Zn": 20.85}, "method": "One cell of this glass, which learned potentials quenched from the melt and DFT then relaxed. One cell's values scatter about the glass's. Springs kept the hot anions from pairing. So fast a quench leaves more disorder than a real glass has, and the composition may really crystallise or unmix. VASP then calculated the cells in r²SCAN+rVV10 at one k-point, without spin. A cell counts as relaxed if no force is over 0.15 eV/Å. A learned potential proposes how the ions follow a strain or a field, and directions in which it slides are pinned. That can leave one cell's modulus a fifth too high. The moduli are Voigt's averages, an upper bound. Neighbours are counted within 1.32 times the cation's usual distance to its three nearest anions, and their means are over the cations. The mean bond length averages each kind of bond's median. The formation energy is from the elements' crystals and molecules, whose runs had their own cutoff and k-meshes, with no correction. The electrons' responses are plain r²SCAN's. ε∞ is from our DFT code, by perturbation theory on a 3×3×3 mesh, with the cells as VASP had relaxed them. The ions' part of κ is VASP's, with Born charges from a finite field at one k-point. The spectrum is VASP's, of independent electrons on a 3×3×3 mesh, with the empty bands raised by HSE06's shift. Tauc's line is fitted where α is 30,000 to 200,000 per cm, and no gap is given where it ends well below the cells' lowest transitions. The index is at 633 nm, from our DFT code's ε∞, with that spectrum's dispersion.", "check_against_measurements": {"summary": "Against measurements on dense films and bulk glasses of oxides and oxynitrides, this method's mean error, and its root-mean-square error in a change, were: density 1% low and 5% (45 cases); Young's modulus 18% low and 21% (29 cases); index 1% high and 3% (34 cases); dielectric constant κ 3% low and 37% (76 cases); Tauc gap 13% low and 23% (31 cases, and 1 with no value). Over amorphous materials of all sorts, they were 1% high and 2% for 50 bond lengths, and 1% high and 13% for 53 coordination numbers. No formation energy or thermal conductivity was compared. Those cases had ε∞ from VASP's finite field at one k-point, so the index and κ with our DFT code's ε∞ haven't been compared with measurements.", "properties": {"density": {"bar": "met", "least_change_taken_as_resolved": "12%"}, "Young's modulus": {"bar": "missed, with an error in a change of 21% (23% among films), against a bar of 11% and 64% for predicting no change", "least_change_taken_as_resolved": "26%"}, "refractive index": {"bar": "missed, with an error in a change of 4.1% among films, against a bar of 3.5% and 19% for predicting no change", "least_change_taken_as_resolved": "7%"}, "dielectric constant κ": {"bar": "missed, with an error in a change of 37% (45% among films), against a bar of 15% and 90% for predicting no change", "least_change_taken_as_resolved": "57%"}, "mean bond length": {"bar": "missed, with an error in a change of 2.7% among films, against a bar of 2% and 22% for predicting no change", "least_change_taken_as_resolved": "4%"}, "mean coordination number": {"bar": "missed, with an error in a change of 13% (15% among films), against a bar of 10% and 69% for predicting no change", "least_change_taken_as_resolved": "17%"}}}, "atoms_in_the_cell": {"Ga": 14, "O": 58, "Sn": 8, "Zn": 21}, "density_g_per_cm3": 5.858, "youngs_modulus_gpa": 109.55, "mean_coordination": 4.767, "mean_bond_length_angstrom": 1.99, "formation_energy_ev_per_atom": -1.778, "static_dielectric_constant": 13.164, "refractive_index": 2.055, "bulk_modulus_gpa": 112.172, "shear_modulus_gpa": 40.962, "electronic_dielectric_constant": 4.048, "hse06_gap_between_levels_at_gamma_ev": 2.84, "failures": [], "structure_from_the_learned_potential": {"cubic_cell_side_angstrom": 10.638, "positions_angstrom": {"Ga": [[6.711, 1.389, 7.913], [4.228, 6.881, 1.858], [10.048, 7.973, 6.05], [10.203, 6.295, 8.537], [9.398, 0.051, 6.672], [5.134, 6.332, 5.048], [5.261, 1.663, 5.134], [1.88, 4.878, 1.866], [2.135, 7.275, 10.163], [8.098, 2.579, 3.613], [1.593, 2.516, 10.594], [1.966, 4.353, 8.37], [0.581, 1.393, 3.975], [6.821, 5.289, 2.498]], "O": [[6.827, 6.614, 5.63], [10.325, 10.312, 10.264], [9.241, 1.751, 7.559], [3.261, 6.996, 8.741], [1.293, 4.308, 10.071], [3.473, 8.391, 2.585], [2.451, 1.15, 9.716], [7.985, 1.926, 1.805], [0.379, 0.917, 5.756], [3.655, 3.596, 8.435], [3.483, 2.043, 5.942], [0.336, 7.296, 9.872], [1.252, 2.664, 7.83], [9.085, 4.361, 6.628], [2.205, 9.969, 4.176], [0.059, 4.974, 1.909], [1.102, 5.775, 7.653], [5.654, 9.821, 0.722], [0.076, 8.29, 2.059], [2.74, 6.259, 0.96], [2.677, 0.52, 1.51], [2.027, 2.416, 3.626], [8.176, 9.875, 1.921], [6.75, 3.072, 8.929], [7.973, 8.024, 10.29], [6.14, 2.56, 6.523], [9.062, 7.143, 7.368], [7.574, 0.851, 9.791], [4.618, 0.533, 3.403], [7.006, 1.164, 4.159], [6.923, 4.457, 0.831], [5.889, 8.535, 8.389], [9.771, 2.569, 4.331], [0.12, 0.198, 2.683], [5.536, 6.963, 0.582], [2.336, 9.059, 0.062], [7.534, 4.281, 3.838], [7.977, 6.662, 2.119], [9.062, 5.174, 9.52], [2.732, 3.326, 1.232], [7.551, 10.522, 7.041], [2.68, 10.218, 7.593], [4.084, 7.78, 5.579], [5.092, 10.409, 5.775], [1.184, 4.175, 5.588], [5.228, 6.02, 3.181], [9.08, 9.378, 5.146], [10.37, 2.305, 0.21], [6.385, 5.708, 8.442], [4.162, 5.065, 6.016], [2.471, 5.32, 3.588], [4.656, 3.099, 3.84], [5.325, 1.776, 1.218], [4.968, 0.783, 8.558], [10.605, 9.48, 7.385], [9.814, 6.622, 4.589], [1.252, 7.756, 5.744], [6.152, 9.086, 3.583]], "Sn": [[6.405, 0.197, 2.362], [4.168, 9.336, 4.273], [3.019, 3.775, 4.891], [3.183, 1.644, 7.885], [10.45, 2.92, 6.379], [6.837, 2.558, 0.2], [1.753, 9.491, 2.139], [3.636, 2.01, 2.433]], "Zn": [[1.268, 10.01, 9.113], [3.919, 10.544, 0.043], [4.628, 9.675, 7.534], [7.025, 9.807, 5.266], [2.627, 7.084, 6.928], [7.096, 7.321, 7.42], [6.962, 8.201, 1.461], [1.539, 9.844, 6.039], [9.556, 1.214, 9.344], [9.539, 0.715, 1.217], [7.432, 6.094, 10.354], [9.757, 8.524, 0.131], [7.915, 4.366, 8.098], [9.468, 9.331, 3.27], [10.085, 4.294, 0.231], [5.067, 6.978, 9.327], [5.281, 4.162, 7.513], [9.826, 6.525, 2.605], [8.346, 5.471, 5.218], [6.895, 9.6, 9.733], [1.009, 5.973, 4.785]]}}, "structure_relaxed_by_dft": {"cubic_cell_side_angstrom": 10.621, "positions_angstrom": {"Ga": [[6.71, 1.387, 7.897], [4.216, 6.872, 1.863], [10.039, 7.954, 6.039], [10.177, 6.285, 8.526], [9.388, 0.046, 6.671], [5.128, 6.335, 5.046], [5.264, 1.668, 5.122], [1.873, 4.869, 1.853], [2.13, 7.265, 10.137], [8.093, 2.572, 3.614], [1.579, 2.497, 10.59], [1.962, 4.35, 8.364], [0.609, 1.366, 3.976], [6.808, 5.276, 2.495]], "O": [[6.823, 6.636, 5.616], [10.314, 10.298, 10.26], [9.21, 1.758, 7.55], [3.255, 6.97, 8.716], [1.276, 4.3, 10.067], [3.462, 8.392, 2.582], [2.431, 1.137, 9.688], [7.952, 1.911, 1.811], [0.379, 0.906, 5.764], [3.652, 3.587, 8.424], [3.484, 2.05, 5.932], [0.328, 7.283, 9.866], [1.248, 2.656, 7.811], [9.086, 4.366, 6.623], [2.193, 9.984, 4.163], [0.048, 4.945, 1.928], [1.098, 5.775, 7.635], [5.653, 9.802, 0.722], [0.089, 8.264, 2.057], [2.728, 6.256, 0.956], [2.663, 0.539, 1.498], [2.037, 2.418, 3.617], [8.169, 9.849, 1.929], [6.727, 3.074, 8.914], [7.958, 8.009, 10.255], [6.147, 2.572, 6.509], [9.037, 7.138, 7.357], [7.569, 0.852, 9.779], [4.61, 0.542, 3.391], [7.002, 1.151, 4.166], [6.912, 4.437, 0.833], [5.871, 8.52, 8.381], [9.77, 2.552, 4.326], [0.117, 0.185, 2.679], [5.528, 6.935, 0.582], [2.346, 9.054, 0.05], [7.528, 4.277, 3.844], [7.965, 6.652, 2.104], [9.034, 5.16, 9.511], [2.745, 3.329, 1.22], [7.538, 10.485, 7.048], [2.685, 10.202, 7.569], [4.08, 7.789, 5.578], [5.087, 10.4, 5.767], [1.183, 4.173, 5.577], [5.217, 6.009, 3.184], [9.066, 9.37, 5.145], [10.333, 2.298, 0.225], [6.366, 5.692, 8.418], [4.13, 5.085, 6.023], [2.476, 5.323, 3.576], [4.661, 3.111, 3.831], [5.303, 1.766, 1.191], [4.963, 0.784, 8.551], [10.601, 9.458, 7.399], [9.796, 6.622, 4.573], [1.264, 7.746, 5.719], [6.134, 9.062, 3.574]], "Sn": [[6.402, 0.193, 2.36], [4.153, 9.339, 4.267], [3.017, 3.779, 4.883], [3.179, 1.639, 7.87], [10.434, 2.916, 6.362], [6.824, 2.55, 0.195], [1.749, 9.486, 2.115], [3.643, 2.018, 2.42]], "Zn": [[1.264, 9.98, 9.09], [3.928, 10.544, 0.027], [4.61, 9.642, 7.519], [7.014, 9.772, 5.262], [2.646, 7.035, 6.892], [7.083, 7.322, 7.417], [6.944, 8.188, 1.454], [1.542, 9.814, 6.032], [9.546, 1.209, 9.333], [9.515, 0.708, 1.229], [7.412, 6.081, 10.343], [9.73, 8.514, 0.133], [7.906, 4.349, 8.082], [9.458, 9.297, 3.271], [10.046, 4.285, 0.246], [5.054, 6.961, 9.315], [5.274, 4.171, 7.512], [9.813, 6.514, 2.589], [8.332, 5.473, 5.216], [6.894, 9.587, 9.704], [1.006, 5.967, 4.757]]}}, "run_times": ["r²SCAN response to a field in our DFT code, 4 runs (101 atoms): 31 to 42 s each on one H100."]}